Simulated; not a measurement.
{"formula": "CdSiAs2", "space_group": "I-42d", "property": "the electronic and static permittivities, Born charges and optical vibrations at Γ", "method": {"name": "the dielectric response, starting from the crystal as relaxed in PBE+D3", "program": "our DFT code", "run_in": "PBE+D3", "as_run": ["Our DFT code calculated the response to a field and the vibrations at Γ by perturbation theory in PBE+D3, for the relaxed crystal."], "by_quantity": ["birefringence: PBE+D3, of the electrons alone, at long wavelengths; in size", "refractive index: PBE+D3, of the electrons alone, at long wavelengths"], "in_general": "Perturbation theory gives the electronic permittivity and, except in most magnets, the Born charges. Where it can't take the ground state's functional, another stands in. Harmonic vibrations give the ions' part. Against measurements, r²SCAN's electronic permittivity was typically 5% off (HSE06's 2%), at worst 31% high or 66% low, and the top frequency 3%. Across 120 crystals, r²SCAN's static permittivity was typically 4% off below 20, and 21% above. Our DFT code gives the electrons' response and force constants. A repeat uses VASP. Our own scripts take slopes where runs give only forces or Berry phases, impose symmetry and sum rules, find the modes, and apply Gonze and Lee's formulas.", "caveats": ["In our tests r²SCAN's ε∞ was 7% above measurement in GaAs, but 29% in Cu₂O, whose band edge has d states."]}, "notes": ["Our DFT code calculated the response to a field and the vibrations at Γ by perturbation theory in PBE+D3, for the relaxed crystal."], "caution": "Some of these results are doubtful; see the notes after them.", "values": {"electronic_permittivity": 13.42, "static_permittivity": 15.8, "refractive_index": 3.664, "birefringence": 0.009, "lowest_optical_vibration_at_Γ_in_cm⁻¹": 42, "highest_vibration_at_Γ_without_the_longitudinal_shift_in_cm⁻¹": 385, "highest_vibration_at_Γ_with_the_longitudinal_shift_in_cm⁻¹": 396}, "structure": {"cell": {"a": 5.9, "c": 10.91}, "sites": [["Cd", "4a", 0, 0, 0], ["Si", "4b", 0, 0, 0.5], ["As", "8d", 0.289, 0.25, 0.125]], "relaxed_in": "PBE+D3", "starting_structure": "a calculated one from the Materials Project"}, "notes_on_the_results": {"notes": ["Electronic permittivity ε∞, with the ions held: 13.40 in the plane of a and b and 13.46 along c, with a mean of 13.42. Well below the gap and above the vibrations, the mean gives a refractive index of 3.664, and the birefringence is 0.009, with the higher index for a field along c. In PBE+D3, whose gaps are usually too narrow, the least direct gap is only 0.65 eV, so the index and the figures that follow from it may be too large. In our tests r²SCAN's ε∞ was 7% above measurement in GaAs, but 29% in Cu₂O, whose band edge has d states.", "Born charges in e, as means over directions: Cd +2.14 (principal values +1.77, +2.32 and +2.32), Si +1.95, As −2.04 (principal values −2.24, −2.10 and −1.78).", "Static permittivity, with the ions free and the cell held: 15.9 in the plane of a and b and 15.4 along c, with a mean of 15.8. Of the 2.35 that the ions add to the mean, 0.52 comes from the vibration at 385 cm⁻¹ (kinetic energy 79% Si and 21% As), 0.49 from that at 177 cm⁻¹ (52% As and 38% Cd) and 0.37 from that at 108 cm⁻¹ (56% As, 26% Cd and 18% Si). The lowest vibration that adds 0.1 or more is at 42 cm⁻¹ (62% Cd and 36% As), and adds 0.12. The polar vibrations' mean frequency, weighted by what each adds and taken over inverse squares, is 122 cm⁻¹.", "Optical vibrations at Γ, without the longitudinal shift, in cm⁻¹: 42* (×2), 73, 76*, 108* (×2), 177* (×2), 182, 194, 197* (×2), 200*, 211, 219, 369* (×2), 369*, 379, 385* (×2). Those marked * are infrared-active. The lowest one's kinetic energy is 62% Cd and 36% As, and the highest one's 79% Si and 21% As. With the field that a long polar wave brings, the highest frequency in any direction is 396 cm⁻¹."], "on_the_method": {"caveats": ["In PBE+D3, whose gaps are usually too narrow, the least direct gap is only 0.65 eV, so the index and the figures that follow from it may be too large."]}}, "run_times": {"this_calculation": ["Our DFT code, PBE+D3 DFPT Γ-point phonons, permittivity and Born charges with their ground state (8 atoms, 200 k-points, 5,280-point non-uniform k-mesh for the field's response in a reduced basis): 10 min on 32 vCPUs (AMD EPYC)."]}}